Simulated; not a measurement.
{"formula": "HfCoNiZn", "space_group": "F-43m", "property": "magnetic moments under pressure", "method": {"name": "r²SCAN, from cells of slightly less and more volume with the shape and atoms relaxed, at 0 K", "program": "dft", "known_error": "In our tests of r²SCAN on three strongly magnetic metals, the net moment's fall with pressure was within 12% of the measured one in two of them, but three times too small in YFe₂, and in 29 crystals whose d ln m/d ln V was 1 or more, another meta-GGA found no magnetic order in half, and typically differed by a factor of two in the rest."}, "notes": ["The values leave out spin–orbit coupling.", "The remaining notes are on the crystal's structure and ground state.", "r²SCAN can give a metal moments that are too large, or that the real one lacks, and can choose the wrong order."], "structure": {"cell": {"a": 6.018}, "sites": [["Hf", "4a", 0, 0, 0], ["Co", "4c", 0.25, 0.25, 0.25], ["Ni", "4d", 0.75, 0.75, 0.75], ["Zn", "4b", 0.5, 0.5, 0.5]], "relaxed_in": "r²SCAN", "starting_structure": "a calculated one from the Open Quantum Materials Database"}, "values": {"log_moment_slope_with_log_volume": 1.38, "hydrostatic_bulk_modulus_GPa": 160}, "ground_state": {"method": "r²SCAN", "program": "dft", "energy_above_hull_meV_per_atom": 0, "magnetic_order": "antiferromagnetic"}, "notes_on_the_results": {"notes": ["With 2% less and more volume (steps of 0.02 in ln V), and the shape and atoms relaxed, in the same magnetic order, the pressure changes by +3.35 and −3.06 GPa, which is a bulk modulus of 160 GPa.", "The integral of the spin density's size, which is 0.49 μB per atom, changes by −2.77% when squeezed and by +2.74% when stretched, so d ln m/d ln V is 1.38."]}, "run_times": {"this_property": ["r²SCAN relaxation in a fixed cell, 5 runs (8 atoms, 768 k-points, spin-polarised, 1 step): 13 to 32 s each on 16 vCPUs, summing to 99 s."]}}